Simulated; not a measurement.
{"formula": "SrB2S3O13", "space_group": "Pnma", "property": "effective masses", "method": {"name": "r²SCAN without spin–orbit coupling or phonons, as the bare bands' conductivity masses, averaged over each edge's carriers at 300 K", "program": "The DFT code and BoltzTraP2 26.3.1", "known_error": "We have no test on bands as narrow as its holes', whose masses depend strongly on the functional, and whose real carriers often hop as small polarons, while in our tests the electrons' masses of 12 semiconductors were 8% off HSE06's."}, "notes": ["A carrier's mass is the harmonic mean over directions.", "The distance to the next band is the least at one k-point, among the states within 0.1 eV of the edge.", "Values are capped at 50 mₑ. A heavier mass is only rough, and the interpolation's noise can make it far too light.", "Coordinates of k are in the reciprocal axes of the conventional cell.", "The remaining notes are on the crystal's structure and ground state.", "The gap in r²SCAN is typically 20 to 30% too narrow, by our tests."], "structure": {"cell": {"a": 16.657, "b": 12.152, "c": 4.402}, "sites": [["Sr", "4c", 0.2179, 0.25, 0.03], ["B", "8d", 0.0811, 0.6471, 0.5689], ["S", "4c", 0.05, 0.25, 0.6365], ["S", "8d", 0.1523, 0.5601, 0.0618], ["O", "4c", 0.0529, 0.25, 0.9611], ["O", "4c", 0.1299, 0.25, 0.5072], ["O", "4c", 0.3799, 0.25, 0.0403], ["O", "8d", 0.0045, 0.1498, 0.5187], ["O", "8d", 0.0794, 0.6012, 0.8857], ["O", "8d", 0.1233, 0.5601, 0.3902], ["O", "8d", 0.1703, 0.0519, 0.9867], ["O", "8d", 0.2182, 0.6368, 0.0248]], "relaxed_in": "r²SCAN", "starting_structure": "a calculated one from the Open Quantum Materials Database"}, "values": {"electron_mass_mₑ": 0.58, "electron_masses_by_direction_mₑ": {"along a": 0.57, "along c": 0.57, "along b": 0.61}, "electron_density_of_states_mass_mₑ": 0.58, "effective_density_of_conduction_states_at_300_K_per_cm3": 1.1e+19, "conduction_bottom_at": "Γ", "distance_to_the_next_conduction_band_eV": 0.35, "hole_mass_mₑ": 8.2, "hole_masses_by_direction_mₑ": {"along c": 3.7, "along b": 11, "along a": "over 50"}, "hole_density_of_states_mass_mₑ": 15, "effective_density_of_valence_states_at_300_K_per_cm3": 1.4e+21, "valence_top_at": "zone-boundary point k = (0, 0.5, 0.5)", "distance_to_the_next_valence_band_eV": 0.0}, "ground_state": {"method": "r²SCAN", "program": "dft", "energy_above_hull_meV_per_atom": 0, "magnetic_order": "none"}, "notes_on_the_results": {"notes": ["Holes, whose edge lies at the zone-boundary point k = (0, 0.5, 0.5): 3.70 mₑ along c, 11.4 along b and 100 along a, with a harmonic mean of 8.16. Their density-of-states mass, with all bands and valleys, is 14.7 mₑ. Two bands meet at the edge, to within 5 meV."]}, "run_times": {"this_property": ["r²SCAN single point with band energies, 7 runs (76 atoms, 12 k-points): from 16 s (bands at 1 k-point) to 8.0 min (bands at 320 k-points) on 16 vCPUs (Intel Xeon), summing to 18 min.", "BoltzTraP2, band interpolation and Boltzmann transport (76 atoms, 18 bands, 355 irreducible k-points): 7 s on 4 vCPUs (AMD EPYC).", "Together these used 4.9 vCPU-hours."]}}